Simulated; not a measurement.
{"formula": "Ag2In2TeSe3", "space_group": "C2", "property": "point defect", "of": {"defect": "N on Te's site"}, "method": {"name": "r²SCAN+rVV10 supercell at one k-point, searched from several starting structures in PBEsol, corrected for its size, and set against HSE06's band edges", "program": "VASP 6.6.1, with our DFT code for the band edges and the permittivity, and pydefect 0.10.1 for the correction", "known_error": "Twenty-four acceptors' levels were 0.26 eV from measured ones on average, and mostly too deep; formation energies were 0.5 eV off for Schottky and Frenkel pairs, nearly all in halides, and a like calculation of neutral oxygen vacancies was 0.8 eV off."}, "notes": ["Charges from +1 to −1 were calculated, in a supercell of 48 atoms whose images lie 11.5 Å apart. There, at one mean-value k-point, away from Γ, VASP relaxed eight defect structures with PBEsol, and then, with r²SCAN+rVV10, the best at each charge that the defect held. A relaxation stops, often at its first step in the second functional, once it is predicted to gain under 4 meV more in the first or 8 meV in the second, and that gain is counted. One that runs out of steps may have up to 50 meV left. The size correction (after Kumagai and Oba) uses a static permittivity of 10.2 to 10.9 by axis, from our DFT code's perturbation theory with r²SCAN. That functional gives this crystal a direct gap of only 0.44 eV, so the permittivity is a rough one, from a coarse k-mesh that avoids the points of high symmetry.", "N₂ is taken as no richer than at 1000 K and 1 bar, and all else is at 0 K.", "Only the nearest neighbours are listed, so longer bonds may be left out.", "The remaining notes are on the crystal's structure and ground state.", "r²SCAN+rVV10 puts Cu's and Ag's filled d levels too high, so such a compound's gap is typically 0.6 to 1.1 eV too narrow, and can close."], "values": {"host_band_gap_eV": 0.93, "stable_charges": [0, -1], "transition_levels": [{"charges": "0/-1", "above_valence_band_eV": 0.05, "below_conduction_band_eV": 0.88, "kind": "shallow acceptor"}], "formation_energy_with_fermi_level_at_valence_band_top_eV": {"0": 3.76, "-1": 3.81}, "formation_energy_with_fermi_level_in_mid_gap_eV": 3.34, "growth_for_these_energies": {"favours_the_defect": "most", "chemical_potentials_from_elements_at_0_K_eV": {"N": -1.03, "Te": -0.25}, "in_equilibrium_with": ["the phases into which the crystal would decompose, in its place", "elemental Ag", "N₂ gas at 1000 K and 1 bar", "solid Ag₂Te from our own calculations"]}}, "structure": {"cell": {"a": 13.485, "b": 6.165, "c": 6.248, "beta": 116.81}, "sites": [["Ag", "4c", 0.1331, 0, 0.8679], ["In", "4c", 0.1272, 0.5196, 0.3848], ["Te", "2a", 0, 0.2526, 0], ["Se", "2b", 0, 0.7603, 0.5], ["Se", "4c", 0.2507, 0.2659, 0.7412]], "relaxed_in": "r²SCAN+rVV10", "starting_structure": "a calculated one from the Open Quantum Materials Database"}, "ground_state": {"method": "r²SCAN+rVV10", "program": "our DFT code", "energy_above_hull_meV_per_atom": 8, "magnetic_order": "none"}, "notes_on_the_results": {"notes": ["Aligned by the mean electrostatic potential, HSE06's valence-band top lies 0.32 eV below r²SCAN+rVV10's, and its conduction-band bottom 0.21 eV above r²SCAN+rVV10's, whose gap is 0.39 eV with the supercell's settings. These values leave out spin–orbit coupling, which narrows the ground state's gap by 0.08 eV. Unless it is said below, a deep level stays put while those edges move, so its depth changes by that edge's shift.", "The level (0/−1) is shallow: no deeper state of its hole was found by a search that began in PBEsol, and a hydrogen-like model with a calculated band mass of 0.39 free-electron masses binds it by roughly 0.049 eV.", "At a charge of −1, it has 2 In at 2.10 Å and 2 Ag at 2.22 Å, where Te had 2 Ag at 2.77 Å and 2 In at 2.78 Å, and lies 0.4 Å off the site, and 2 Ag atoms have moved 0.8 Å towards the defect's site.", "These energies put the crystal 8 meV per atom above its competing phases of other formulas, which is within the functional's error, so it is taken as level with them, which narrows the chemical potentials' range or fixes them."]}, "run_times": {"this_property": ["Our DFT code, r²SCAN single point, 2 runs (8 atoms): 10 s (36 k-points) and 22 s (180 k-points) on 4 vCPUs (AMD EPYC).", "Our DFT code, r²SCAN single point with band energies (8 atoms, 96 k-points, bands at 180 k-points): 14 s on 16 vCPUs (AMD EPYC).", "Our DFT code, r²SCAN single point with band energies, 3 runs (8 atoms, 96 k-points): from 13 s (bands at 6 k-points) to 16 s (bands at 15 k-points) on 4 vCPUs (AMD EPYC), summing to 43 s.", "Our DFT code, HSE06 single point with band energies (8 atoms, 75 k-points, bands at 1 k-point): 2.5 min on 16 vCPUs (AMD EPYC).", "Our DFT code, HSE06 single point (8 atoms, 75 k-points): 1.9 min on 16 vCPUs (AMD EPYC).", "Our DFT code, r²SCAN single point with band energies (8 atoms, 75 k-points, bands at 4 k-points): 13 s on 4 vCPUs (AMD EPYC).", "Our DFT code, r²SCAN DFPT permittivity and Born charges with their ground state (8 atoms, 32 k-points): 1.9 min on 16 vCPUs (AMD EPYC).", "Our DFT code, r²SCAN DFPT Γ-point phonons with their ground state (8 atoms, 32 k-points): 12 min on 16 vCPUs (AMD EPYC).", "pydefect, finite-size charge corrections, 7 runs: 2 to 3 s each on 4 vCPUs (AMD EPYC), summing to 15 s.", "Its runs, timed or not, include those on the perfect crystal, and any on an element, but not those behind its hull of competing phases."]}}